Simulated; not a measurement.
{"formula": "ScPd5Te", "space_group": "P4/mmm", "property": "optical response and colour of a metal", "method": {"name": "r²SCAN", "program": "dft", "known_error": "In our tests on 21 metals, its reflectance near 633 nm missed the measured one by 4 percentage points in the median, but by 19 to 28 in copper, TiN and AuAl₂, and in an earlier test by 38 in VN."}, "notes": ["The spectrum is that of independent particles, without local fields or spin–orbit coupling. The free electrons' damping isn't calculated, but taken as 0.1 eV. The transitions between bands are smeared by 0.1 eV, and their lifetimes, which would smooth peaks and dips, are left out.", "A reflectance is a flat surface's at normal incidence, and the colour is that of its mirror reflection in daylight. They and ε are means over polarisations. The film is free-standing and has that mean ε, and the sunlight is AM1.5G. The sphere is far smaller than the wavelength, and a value for a range is a mean over photon energy.", "The lowest plasmon is taken as the first energy at which ε₁ rises through zero with an ε₂ under 2, or under 5 if that zero is sharp."], "values": {"unscreened_plasma_energy_of_free_electrons_eV": 2.56, "least_unscreened_plasma_energy_over_polarisations_eV": 2.32, "polarisation_of_plasmon_and_onset": "across c", "lowest_plasmon_eV": null, "interband_onset_eV": null, "reflectance_percent": {"450 nm": 53, "550 nm": 58, "633 nm": 62, "650 nm": 63}, "permittivity_at_633_nm": {"ε1": -3.6, "ε2": 28}, "interband_ε2": {"0.5 eV": 45, "0.75 eV": 34, "1 eV": 25, "1.25 eV": 40, "1.5 eV": 45, "2 eV": 27, "3 eV": 14, "5 eV": 7.2}, "plasmonic_quality_−ε1/ε2_at_633_nm": 0.13, "colour_CIELAB": {"L*": 81, "a*": 2, "b*": 5, "C*": 5}, "sunlight_absorbed_by_an_opaque_piece_percent": 41, "daylight_through_a_10_nm_film_percent": 20, "width_of_hyperbolic_range_eV": 0.0, "absorption_of_a_small_sphere_in_water_um2_per_um3": {"400 to 700 nm": 15, "700 to 1350 nm": 3.0}, "mean_interband_ε2_from_800_to_2500_nm": 37}, "structure": {"cell": {"a": 4.068, "c": 7.378}, "sites": [["Sc", "1a", 0, 0, 0], ["Pd", "1c", 0.5, 0.5, 0], ["Pd", "4i", 0, 0.5, 0.2601], ["Te", "1d", 0.5, 0.5, 0.5]], "relaxed_in": "r²SCAN", "starting_structure": "a calculated one from the Alexandria database"}, "ground_state": {"method": "r²SCAN", "program": "dft", "energy_above_hull_meV_per_atom": 17, "magnetic_order": "none"}, "notes_on_the_results": {"notes": ["The free electrons' plasma energy is 2.56 eV (2.7 across c and 2.3 along c). The plasmon is given for light polarised across c, where the crystal conducts best. That polarisation's ε₁ first rises through zero at 0.33 eV, but with an ε₂ of 42 that is too damped to count as a plasmon. That polarisation has no plasmon up to 24 eV.", "Up to 8 eV, the mean ε₂ of the transitions between bands has local peaks of 47 at 0.6 eV and 48 at 1.4 eV. For light polarised across c, the ε₂ of the transitions between bands is already over 1 at 0.3 eV, the lowest energy that is looked at, so no onset is given.", "At 633 nm, by axis, ε is −6.7 + 21i across c and 2.7 + 41i along c. Depending on the polarisation, it reflects 61% across c and 64% along c, a contrast of 3 points.", "The absorption of a small sphere of it in water has no strong, clear peak between 0.5 and 5 eV, but rises to 74 μm² per μm³ by 5 eV. The sphere's plasmon needs ε₁ near −3.5 and a small ε₂.", "From 1.52 eV to 1.99 eV, ε₁ is negative for one polarisation and positive for another, and that is the widest of several such stretches. But to count as hyperbolic it has to be larger in size than ε₂ in both, and no such range is 0.05 eV wide. Within that stretch it comes nearest at 1.79 eV, where ε is −8.8 + 28i across c and 12 + 37i along c."]}, "run_times": {"this_property": ["r²SCAN single point with independent-particle optics (7 atoms, 486 k-points, 67 empty bands): 24 min on 4 vCPUs (AMD EPYC)."]}}